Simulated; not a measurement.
{"formula": "Ni3PS", "space_group": "P2_1/m", "property": "plasma frequency and Fermi velocity", "method": {"name": "r²SCAN", "program": "The DFT code and BoltzTraP2 26.3.1", "known_error": "In our tests on 28 metals, its plasma frequencies missed the measured ones by 13% in the median and were mostly too high, most of all in the magnets Fe and FeSn, at 1.7 and 2.6 times the measured."}, "notes": ["BoltzTraP2 interpolated the bands from 1062 irreducible k-points. The sums over the Fermi surface are at 300 K, without spin–orbit coupling. The plasma frequency is Drude's, unscreened. All electrons are taken to have one mean free path λ, which isn't calculated. Correlations that make electrons heavier are left out."], "values": {"plasma_frequency_eV": 3.48, "rms_fermi_velocity_1e5_m_per_s": 2.87, "resistivity_times_mean_free_path_1e-16_ohm_m2": 12.4, "lowest_plasma_frequency_eV": 2.63, "highest_plasma_frequency_eV": 4.16, "resistivity_times_mean_free_path_along_best_axis_1e-16_ohm_m2": 9.21, "resistivity_times_mean_free_path_along_worst_axis_1e-16_ohm_m2": 20.2}, "structure": {"cell": {"a": 5.087, "b": 3.664, "c": 7.343, "beta": 91.03}, "sites": [["Ni", "2e", 0.0003, 0.25, 0.3732], ["Ni", "2e", 0.5024, 0.25, 0.3781], ["Ni", "2e", 0.9986, 0.25, 0.8732], ["P", "2e", 0.2515, 0.25, 0.6273], ["S", "2e", 0.2495, 0.25, 0.1276]], "relaxed_in": "r²SCAN", "starting_structure": "a calculated one from the Alexandria database"}, "ground_state": {"method": "r²SCAN", "program": "dft", "energy_above_hull_meV_per_atom": 69, "magnetic_order": "none"}, "notes_on_the_results": {"notes": ["The plasma frequency is 4.16 eV along b, 3.49 at 22° from the normal to the bc plane and 2.63 at 12° from [10−1], with a root mean square of 3.48. On their own k-mesh, these sums have 0.77 states per eV and atom at the Fermi level.", "The resistivity times λ is 9.21 × 10⁻¹⁶ Ω m² along b, 12.0 at 20° from the normal to the bc plane and 20.2 at 20° from c, with a harmonic mean of 12.4."]}, "run_times": {"this_property": ["r²SCAN single point with band energies, 5 runs (10 atoms, 320 k-points): from 9 s (bands at 154 k-points) to 23 s (bands at 1,062 k-points) on 16 vCPUs (AMD EPYC), summing to 73 s.", "BoltzTraP2, band interpolation and Boltzmann transport, 3 runs (10 atoms, 9 bands): from 4 s (154 irreducible k-points) to 6 s (1,062 irreducible k-points) on 4 vCPUs (AMD EPYC), summing to 14 s.", "Together these used 20 vCPU-minutes."]}}